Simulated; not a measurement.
{"formula": "Sr3Rh6As5", "space_group": "Pmmn", "property": "relaxed structure and formation energy", "method": {"name": "r²SCAN", "program": "dft", "known_error": "On compounds other than oxides and halides in our tests, it missed measured formation enthalpies by 0.06 eV per atom and volumes by 1.6% on average. Its competing phases and elements may have used any of our builds. Put on one zero, their energies agreed within 0.13 meV per atom in nine of ten, but about one magnetic run in fifty ended in another state."}, "notes": ["A learned potential took the relaxation's first steps, and DFT finished it. No distortion of lower symmetry was looked for, except any that an order of spins or orbitals brings, so the crystal may be unstable against one.", "The hull is built from a list of measured and predicted phases of these elements, in the same method. Most of those were relaxed by a learned potential and then loosely by DFT, which in a few left the potential's cell as it was.", "In our tests the cohesive energies of 22 transition metals missed by 0.4 eV per atom on average, and a compound carries its elements' errors in proportion.", "The states at the Fermi level are averaged over about 0.1 eV.", "A label such as Sr1 counts that element's sites, in the structure's order.", "The formation energy is relative to fcc Sr (ferromagnetic in r²SCAN, unlike the real metal; the moments lower that metal by about 8 meV per Sr atom), fcc Rh and black As (not its usual form).", "Our list of phases has no other structure of this formula, so none was compared."], "values": {"formation_energy_eV_per_atom": -0.846, "energy_above_hull_meV_per_atom": 21, "cohesive_energy_eV_per_atom": 4.59, "band_gap_eV": 0.0, "states_at_fermi_level_per_eV_per_atom": 0.41, "unenhanced_sommerfeld_coefficient_mJ_per_K2_per_mol_of_atoms": 0.97, "density_g_per_cm3": 7.82, "volume_Å3_per_atom": 19.02, "magnetic_order": "none", "dimensions_of_bonding": 3, "is_polar": false, "nearest_neighbours_Å": {"Rh–As": 2.39, "Sr–As": 3.04}, "neighbours": {"Sr1": "6 As (2 at 3.04 and 4 at 3.22 Å) and 4 Rh (2 at 3.18 and 2 at 3.24 Å) [distorted SrAs₆ trigonal prism; 1 more As at 3.78 Å]", "Sr2": "6 As (2 at 3.16, 2 at 3.18 and 2 at 3.20 Å) and 3 Rh (2 at 3.17 and 1 at 3.18 Å) [SrAs₆ trigonal prism; 1 more As at 3.93 Å]", "Rh1": "4 As at 2.54 Å, 2 Rh at 2.75 Å and 4 Sr (2 at 3.18 and 2 at 3.24 Å)", "Rh2 and Rh3": "4 As at 2.42 to 2.61 Å and 4 Rh at 2.88 to 2.95 Å [RhAs₄ tetrahedron, angles 106 to 118°]", "Rh4": "4 As (1 at 2.39, 2 at 2.51 and 1 at 2.69 Å) and 3 Rh (1 at 2.75 and 2 at 3.05 Å) [RhAs₄ tetrahedron, uneven bonds, angles 103 to 118°]", "As1": "4 Rh (2 at 2.42 and 2 at 2.47 Å) and 4 Sr at 3.18 Å", "As2": "5 Rh (1 at 2.39, 2 at 2.51 and 2 at 2.54 Å) and 3 Sr (1 at 3.04 and 2 at 3.20 Å)", "As3": "5 Rh at 2.49 to 2.69 Å and 4 Sr (2 at 3.16 and 2 at 3.22 Å)"}, "shortest_distances_of_other_pairs_Å": {"Sr–Sr": 3.83}, "lowest_mixture_of_other_formulas": [{"formula": "Sr6Rh30As19", "space_group": "P3", "share_of_atoms": 0.357, "formation_energy_eV_per_atom": -0.72, "structure_is_from": "the Materials Project"}, {"formula": "SrRhAs", "space_group": "P2_13", "share_of_atoms": 0.351, "formation_energy_eV_per_atom": -0.998, "structure_is_from": "OQMD"}, {"formula": "SrRh2As2", "space_group": "I4/mmm", "share_of_atoms": 0.292, "formation_energy_eV_per_atom": -0.89, "structure_is_from": "the Materials Project"}], "energy_above_that_mixture_meV_per_atom": 21}, "structure": {"origin_choice": 2, "cell": {"a": 4.038, "b": 12.677, "c": 10.407}, "sites": [["Sr", "2a", 0.25, 0.25, 0.2422], ["Sr", "4e", 0.25, 0.5989, 0.2461], ["Rh", "2b", 0.25, 0.75, 0.0018], ["Rh", "2b", 0.25, 0.75, 0.5218], ["Rh", "4e", 0.25, 0.0804, 0.4894], ["Rh", "4e", 0.25, 0.5474, 0.9065], ["As", "2a", 0.25, 0.25, 0.6057], ["As", "4e", 0.25, 0.1285, 0.9899], ["As", "4e", 0.25, 0.5729, 0.6502]], "relaxed_in": "r²SCAN", "before_relaxation": {"source": "a calculated one from the Alexandria database", "space_group": "Pmmn", "origin_choice": 2, "cell": {"a": 4.068, "b": 12.787, "c": 10.45}, "sites": [["Sr", "2a", 0.25, 0.25, 0.2418], ["Sr", "4e", 0.25, 0.5983, 0.247], ["Rh", "2b", 0.25, 0.75, 0.0029], ["Rh", "2b", 0.25, 0.75, 0.5214], ["Rh", "4e", 0.25, 0.0808, 0.4897], ["Rh", "4e", 0.25, 0.5478, 0.9057], ["As", "2a", 0.25, 0.25, 0.6082], ["As", "4e", 0.25, 0.1289, 0.9884], ["As", "4e", 0.25, 0.5734, 0.6511]]}}, "notes_on_the_results": {"notes": ["Through its 6 As, Sr1 shares edges with 4 Sr and 10 Rh, and corners with 8 Sr (Sr–As–Sr 136 to 140°) and 10 Rh. Through its 6 As, Sr2 shares faces with 2 Sr, edges with 2 Sr and 8 Rh, and corners with 6 Sr (Sr–As–Sr 122 to 140°) and 12 Rh. Through its 4 As, each Rh shares edges with 4 to 5 Sr and 3 to 4 Rh, and corners with 3 to 8 Sr and 6 to 10 Rh (Rh–As–Rh 107 to 151°).", "No lower state came from starting with parallel or opposed spins."]}, "run_times": {"relaxation_and_ground_state": ["The learned potential PET-MAD, first guess at the structure, which DFT may not use (28 atoms): 8 s on 4 vCPUs (AMD EPYC).", "r²SCAN single point (28 atoms, 20 k-points, spin-polarised): 99 s on 4 vCPUs (Intel Xeon).", "r²SCAN single point, 12 runs: from 16 s (28 atoms, 84 k-points, light settings) to 2.1 min (56 atoms, 42 k-points, spin-polarised, light settings) on 16 vCPUs, summing to 11 min.", "r²SCAN relaxation (28 atoms, 84 k-points, 7 steps): 63 s on 16 vCPUs (Intel Xeon).", "r²SCAN single point with band energies (28 atoms, 80 k-points, bands at 114 k-points): 60 s on 16 vCPUs (Intel Xeon).", "Together these used 3.7 vCPU-hours."]}}